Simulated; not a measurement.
{"formula": "Ag4Hg3Sn2Se9", "space_group": "P1", "property": "Seebeck coefficient against doping and temperature", "of": {"carriers": "holes"}, "method": {"name": "Boltzmann equation at a constant relaxation time, on HSE06's bands with spin–orbit coupling, as our own script fitted them to its levels and r²SCAN's", "program": "The DFT code and BoltzTraP2 26.3.1", "known_error": "In our tests on 16 doped crystals with gaps under 1 eV in r²SCAN, it missed 66 measured coefficients by 20 μV/K in the median, and nine in ten by under 70. Our checks add no k-points between the lines that a note describes, so a value can occasionally be off by several times what they show, above all where many bands cross near an edge, as in a supercell."}, "notes": ["Each mass is that of one parabolic band with as many holes and the same conductivity or Seebeck coefficient. Those are of the holes alone, and count the undoped crystal's own among them.", "The values without an axis are for grains of all orientations side by side. In so low a symmetry the axes are the conductivity's principal ones, which are found anew at each doping and temperature.", "While one sign of carrier conducts, the coefficient depends on how the relaxation time changes with energy, and not on its length. The second set of values has scattering in proportion to the density of states, which in doped crystals missed measurements by more, nearly always falling short, and sometimes had the wrong sign.", "Doping only moves the Fermi level in the static crystal's bands, which is crude at 10²¹ per cm³. Phonon drag and polarons are left out, and whether the crystal can be so doped or so heated isn't calculated.", "The remaining notes are on the crystal's structure and ground state.", "r²SCAN+rVV10 puts Cu's and Ag's filled d levels too high, so such a compound's gap is typically 0.6 to 1.1 eV too narrow, and can close."], "caution": "Some of these results are doubtful; see the notes after them.", "structure": {"cell": {"a": 7.378, "b": 7.234, "c": 10.409, "alpha": 93.43, "beta": 89.21, "gamma": 119.06}, "sites": [["Ag", "1a", 0, 0, 0], ["Ag", "1a", 0.0659, 0.6698, 0.2767], ["Ag", "1a", 0.0318, 0.348, 0.6717], ["Ag", "1a", 0.3008, 0.6136, -0.1065], ["Hg", "1a", 0.3139, 0.4265, 0.3386], ["Hg", "1a", 0.8131, 0.8084, 0.5416], ["Hg", "1a", 0.6887, 0.0466, 0.2542], ["Sn", "1a", 0.3714, 1.0151, 0.6146], ["Sn", "1a", 0.6569, 0.3387, -0.0367], ["Se", "1a", -0.0422, 0.3379, 0.4113], ["Se", "1a", 0.0542, 0.0065, 0.729], ["Se", "1a", 0.4078, 0.6944, 0.658], ["Se", "1a", 0.3436, 1.0438, 0.3731], ["Se", "1a", 0.3401, 0.3562, 0.0456], ["Se", "1a", 0.6812, 0.366, 0.7123], ["Se", "1a", 0.6359, -0.0166, 0.0061], ["Se", "1a", 0.6955, 0.6849, 0.3146], ["Se", "1a", 1.0104, 0.649, 0.0267]], "relaxed_in": "r²SCAN+rVV10", "starting_structure": "a calculated one from the Materials Project"}, "values": {"net_doping_per_cm3": [1e+18, 1e+19, 1e+20, 1e+21], "seebeck_coefficient_microvolt_per_K": {"300 K": [485, 294, 141, 62], "600 K": [629, 432, 248, 110], "900 K": [555, 504, 313, 144]}, "seebeck_coefficient_with_scattering_by_density_of_states_microvolt_per_K": {"300 K": [389, 198, 50, 5], "600 K": [514, 319, 137, 33], "900 K": [-363, 362, 207, 65]}, "seebeck_coefficient_by_axis_microvolt_per_K": {"best conducting": {"300 K": [481, 289, 132, 62], "600 K": [618, 422, 238, 106], "900 K": [610, 497, 305, 139]}, "second": {"300 K": [488, 298, 146, 68], "600 K": [637, 441, 260, 126], "900 K": [496, 522, 332, 156]}, "third": {"300 K": [506, 317, 173, 54], "600 K": [658, 461, 269, 101], "900 K": [461, 508, 315, 141]}}, "conductivity_over_relaxation_time_1e18_per_ohm_m_s": {"300 K": [0.034, 0.33, 2.6, 15], "600 K": [0.021, 0.21, 1.9, 13], "900 K": [0.018, 0.16, 1.5, 12]}, "conductivity_over_relaxation_time_by_axis_1e18_per_ohm_m_s": {"best conducting": {"300 K": [0.068, 0.65, 5.0, 26], "600 K": [0.04, 0.39, 3.6, 23], "900 K": [0.03, 0.28, 2.7, 20]}, "second": {"300 K": [0.022, 0.21, 1.7, 11], "600 K": [0.014, 0.14, 1.3, 10], "900 K": [0.013, 0.11, 1.1, 9.4]}, "third": {"300 K": [0.012, 0.12, 1.1, 7.2], "600 K": [0.0098, 0.098, 0.93, 6.5], "900 K": [0.0095, 0.078, 0.75, 5.7]}}, "undoped_seebeck_coefficient_microvolt_per_K": {"600 K": -624, "900 K": -444}, "undoped_seebeck_coefficient_with_scattering_by_density_of_states_microvolt_per_K": {"600 K": -799, "900 K": -525}, "undoped_seebeck_coefficient_by_axis_microvolt_per_K": {"best conducting": {"600 K": -458, "900 K": -464}, "second": {"600 K": -725, "900 K": -376}, "third": {"600 K": -718, "900 K": -505}}, "undoped_conductivity_over_relaxation_time_1e18_per_ohm_m_s": {"600 K": 0.0004, "900 K": 0.017}, "undoped_conductivity_over_relaxation_time_by_axis_1e18_per_ohm_m_s": {"best conducting": {"600 K": 0.00045, "900 K": 0.019}, "second": {"600 K": 0.00043, "900 K": 0.018}, "third": {"600 K": 0.00033, "900 K": 0.015}}, "undoped_carriers_of_each_sign_per_cm3": {"600 K": 2300000000000000.0, "900 K": 1.1e+17}, "fermi_level_below_the_valence_band_top_eV": {"300 K": [-0.08, -0.02, 0.06, 0.2], "600 K": [-0.24, -0.12, 0.01, 0.18], "900 K": [-0.43, -0.26, -0.07, 0.15]}, "conductivity_mass_in_electron_masses": {"300 K": [0.83, 0.86, 1.1, 1.9], "600 K": [1.3, 1.3, 1.5, 2.1], "900 K": [1.8, 1.8, 1.9, 2.4]}, "seebeck_mass_in_electron_masses": {"300 K": [0.94, 0.97, 1.2, 2.1], "600 K": [1.4, 1.4, 1.6, 2.0], "900 K": [1.7, 1.7, 1.8, 1.9]}, "highest_power_factor_over_relaxation_time_1e10_W_per_m_K2_s": {"300 K": 5.9, "600 K": 17, "900 K": 25}, "doping_at_that_power_factor_per_cm3": {"300 K": 7e+20, "600 K": 7e+20, "900 K": 8e+20}, "seebeck_coefficient_at_that_power_factor_microvolt_per_K": {"300 K": 72, "600 K": 132, "900 K": 162}, "with_a_coefficient_of_at_least_100_microvolt_per_K": {"highest_power_factor_over_relaxation_time_1e10_W_per_m_K2_s": {"300 K": 5.5}, "doping_at_that_power_factor_per_cm3": {"300 K": 3e+20}, "seebeck_coefficient_at_that_power_factor_microvolt_per_K": {"300 K": 100}}, "gap_of_these_bands_eV": 0.95}, "ground_state": {"method": "r²SCAN+rVV10", "program": "dft", "energy_above_hull_meV_per_atom": 28, "magnetic_order": "none"}, "notes_on_the_results": {"notes": ["The bands are r²SCAN's, corrected by a fit to HSE06's own levels at 37 k-points. Near the edges the fit misses a point that is left out of it by about 4 meV, on average.", "The bands have a gap of 0.95 eV, against a gap of 0.51 eV in r²SCAN with spin–orbit coupling. HSE06 was made self-consistent on a thin k-mesh, which can widen a narrow gap by about 0.05 eV.", "Within 0.3 eV of their top, the valence bands have maxima at Γ (one valley), at Γ (one valley, 0.13 eV lower), at a point near k = (0.05, 0.02, −0.17) (2 valleys, in one spin–orbit branch, 0.26 eV lower) and at Γ (one valley, in one spin–orbit branch, 0.28 eV lower). Here k is in the reciprocal axes of the conventional cell. Valleys with a barrier of under 15 meV between them count as one. Where the coupling parts the spins, a valley that is named for a point may lie beside it. Where two bands cross, the interpolation can make the crossing look like a valley.", "The sums count the calculated bands' states within 1.2 eV of the band edges, with BoltzTraP2's limit on the Fermi function's argument (fd._FD_XMAX) set to 60. For the second set, our script finds the mean squared velocity at each energy in bins of 0.005 meV, on up to eight randomly shifted k-meshes.", "BoltzTraP2 interpolated the bands from 944 k-points that symmetry leaves distinct, and misses further points near the edges by about 1 meV. The crystal's lattice planes lie up to 10.4 Å apart, so each k-point near a band edge was put on a line of 12 across the zone, at right angles to those planes. As a check, the sums were repeated with lines of half as many, and with a Fourier series that is smoother from one line to the next, each time with other random shifts. That changes the given tables of Seebeck coefficients and conductivities by 2% or less, with a coefficient's size taken as at least 86 μV/K and at most 500.", "The undoped crystal's own electrons and holes change the coefficient by 10 μV/K or more up to 10¹⁸ per cm³ at 900 K, and the second set's often at heavier doping and lower temperature too. Those values hang on the gap, and on giving electrons and holes the same relaxation time.", "The undoped values hang on the gap, and the coefficient above all on the assumption that electrons and holes have the same relaxation time. At 600 K they hold only for a perfect crystal, since a real one's defects can outnumber so few carriers. At 300 K so few carriers cross the gap that they aren't given.", "The highest power factor is sought among the dopings of 10¹⁷ to 10²¹ per cm³ that give the coefficient the carriers' own sign, and leave the Fermi level within 0.5 eV of the gap. At 300 K its coefficient is under 100 μV/K in size, so the carriers' own conduction of heat would leave a poor thermoelectric.", "The remaining notes are on the crystal's structure and ground state.", "The crystal's relaxation moved far from the starting structure."]}, "run_times": {"this_property": ["r²SCAN single point (18 atoms, 24 k-points): 62 s on 4 vCPUs (Intel Xeon Platinum 8488C).", "r²SCAN single point (18 atoms, 90 k-points): 22 s on 16 vCPUs (AMD EPYC).", "r²SCAN single point with band energies, 2 runs (18 atoms, 60 k-points): 55 s (bands at 15 k-points) and 11 min (bands at 178 k-points) on 4 vCPUs (AMD EPYC).", "r²SCAN single point with band energies (18 atoms, 60 k-points, bands at 7 k-points): 29 s on 16 vCPUs (AMD EPYC).", "r²SCAN+SOC single point with band energies, 9 runs (18 atoms, 48 k-points): from 64 s (bands at 9 k-points) to 2.4 min (bands at 50 k-points) on 16 vCPUs (AMD EPYC), summing to 16 min.", "Gaussian-process model of a hybrid's correction to the bands, 3 runs: 2 s each on 4 vCPUs (Intel Xeon), summing to 6 s.", "HSE06+SOC single point with band energies, 5 runs (18 atoms, 12 k-points, bands at 6 k-points, light settings): 3.2 to 5.2 min each on 32 vCPUs, summing to 22 min.", "r²SCAN+SOC single point with band energies, 13 runs (18 atoms, 48 k-points): from 2.8 min (bands at 51 k-points) to 5.4 min (bands at 52 k-points) on 16 vCPUs (Intel Xeon), summing to 45 min.", "BoltzTraP2, band interpolation and Boltzmann transport, 3 runs (18 atoms, 20 bands): from 27 s to 51 s (both of those: 944 irreducible k-points) on 4 vCPUs (Intel Xeon), summing to 2.1 min.", "BoltzTraP2, band interpolation and search for valleys (18 atoms, 20 bands, 278 irreducible k-points): 15 s on 4 vCPUs (Intel Xeon).", "Together these used 29 vCPU-hours."]}}